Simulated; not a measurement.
{"formula": "CaF2", "space_group": "Fm-3m", "property": "band gap", "method": {"name": "HSE06, without phonons or spin–orbit coupling, but for the values that name the coupling", "program": "dft"}, "caution": "The crystal's structure or ground state is in some doubt; see the notes after the results.", "structure": {"cell": {"a": 5.439}, "sites": [["Ca", "4a", 0, 0, 0], ["F", "8c", 0.25, 0.25, 0.25]], "relaxed_in": "r²SCAN", "starting_structure": "a calculated one from the Open Quantum Materials Database"}, "values": {"band_gap_eV": 9.45, "gap_type": "indirect", "valence_top_at": "X", "conduction_bottom_at": "Γ", "least_direct_gap_eV": 9.72, "least_direct_gap_at": "Γ", "band_gap_with_spin_orbit_eV": 9.45}, "measured": ["The measured band gap is 12.1 eV, at an unstated temperature, taken here to be of the form with space group Fm-3m (quoted by Osanloo et al., Nature Communications, 2021).", "Another published value of the band gap is 11.8 ± 0.1 eV, at 298 K, by two-photon excitation, on a single crystal, taken here to be of the form with space group Fm-3m (quoted by Rodnyi, Physics of the Solid State, 2024).", "The measured least direct gap is 12.1 eV, at an unstated temperature, by ultraviolet reflectance (quoted by Cadelano and Cappellini, arXiv:1107.5962, 2011).", "The measured optical gap is 11.11 eV, the resonance of the exciton at Γ, at room temperature, by ultraviolet reflectance, on a single crystal, taken here to be of the form with space group Fm-3m (Letz et al., arXiv:cond-mat/0306510, 2003).", "A measured gap includes the effects of vibrations and of spin–orbit coupling, which usually narrow it, and an optical one is lower again by the exciton's binding. Where the gap is indirect, a value that isn't said to be direct or indirect may be the lowest direct gap.", "A measured optical gap includes the effect of vibrations, which usually narrow it, by as much as 1 eV in the widest gaps. The exciton's binding lowers it too, and only some calculations include that. It can lie above a calculated one where the gap is indirect or forbidden, or where it is read from a Tauc plot, which depends on the kind of transition that is assumed.", "Measured: band gap 11.8 eV.", "Measured: band gap 12.1 eV.", "Measured: band gap 12.0 eV (approximate value).", "Measured: smallest direct gap 11.7 eV (fluorite, single crystal, Γ15-Γ1 interband transition, above exciton peak, reflection spectra)."], "ground_state": {"method": "r²SCAN", "program": "dft", "energy_above_hull_meV_per_atom": 0, "band_gap_eV": 8.03, "magnetic_order": "none"}, "notes_on_the_results": {"notes": ["Spin–orbit coupling doesn't change the gap in r²SCAN on this structure, and so is taken not to change HSE06's.", "The remaining notes are on the crystal's structure and ground state.", "The crystal's relaxation began in space group Pa-3 with 12 atoms in the primitive cell, and ended within 0.03 Å of the higher symmetry of space group Fm-3m.", "Only estimates put some other structures of this formula higher, so one may still be lower. They rest partly on a stored DFT result in the DFT code's r²SCAN+rVV10, shifted by a fit to the scale of the DFT code's r²SCAN, and partly on a structure that a learned potential relaxed, and DFT didn't."], "on_the_method": {"known_error": "In our tests on 19 halides to which it gave over 6 eV, HSE06 was 2 eV narrower than the measured gap on average."}}, "run_times": {"this_property": ["HSE06 single point with band energies (3 atoms, 5×5×5 k-mesh, bands at 3 k-points): 4 s on 16 vCPUs (AMD EPYC).", "r²SCAN+SOC single point with band energies (3 atoms, 6×6×6 k-mesh, with a search for the band edges over many further k-points): 6 s on 4 vCPUs (AMD EPYC).", "Together these used 88 vCPU-seconds.", "Of these, the runs added for a study of the band edges with spin–orbit coupling (methods run: r²SCAN+SOC) used 24 vCPU-seconds.", "A calculation may also rest on runs that weren't added for it."]}}